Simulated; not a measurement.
{"material": "amorphous Hf₈₄Al₉Zr₇ oxide", "family": "amorphous high-κ oxides", "design": {"base": "Hf", "second": "Zr", "second_percent": 7, "third": "Al", "third_percent": 9, "fourth": null, "fourth_percent": 0, "nitrogen": 0}, "nominal_atomic_percent": {"Al": 3.05, "Hf": 28.43, "O": 66.16, "Zr": 2.37}, "method": "One cell of this glass, which learned potentials quenched from the melt and DFT then relaxed. One cell's values scatter about the glass's. Springs kept the hot anions from pairing. So fast a quench leaves more disorder than a real glass has, and the composition may really crystallise or unmix. VASP then calculated the cells in r²SCAN+rVV10 at one k-point, without spin. A cell counts as relaxed if no force is over 0.15 eV/Å. A learned potential proposes how the ions follow a strain or a field, and directions in which it slides are pinned. That can leave one cell's modulus a fifth too high. The moduli are Voigt's averages, an upper bound. Neighbours are counted within 1.32 times the cation's usual distance to its three nearest anions, and their means are over the cations. The mean bond length averages each kind of bond's median. The formation energy is from the elements' crystals and molecules, whose runs had their own cutoff and k-meshes, with no correction. The electrons' responses are plain r²SCAN's. The spectrum is of independent electrons on a finer mesh, with the empty bands raised by HSE06's shift. Tauc's line is fitted where α is 30,000 to 200,000 per cm, and no gap is given where it ends well below the cells' lowest transitions. The index is at 633 nm, from ε∞ in a finite field, with that spectrum's dispersion.", "check_against_measurements": {"summary": "Against measurements on dense films and bulk glasses of oxides and oxynitrides, this method's mean error, and its root-mean-square error in a change, were: density 1% low and 5% (45 cases); Young's modulus 18% low and 21% (29 cases); index 1% high and 3% (34 cases); dielectric constant κ 3% low and 37% (76 cases); Tauc gap 13% low and 23% (31 cases, and 1 with no value). Over amorphous materials of all sorts, they were 1% high and 2% for 50 bond lengths, and 1% high and 13% for 53 coordination numbers. No formation energy or thermal conductivity was compared.", "properties": {"density": {"bar": "met", "least_change_taken_as_resolved": "12%"}, "Young's modulus": {"bar": "missed, with an error in a change of 21% (23% among films), against a bar of 11% and 64% for predicting no change", "least_change_taken_as_resolved": "26%"}, "refractive index": {"bar": "missed, with an error in a change of 4.1% among films, against a bar of 3.5% and 19% for predicting no change", "least_change_taken_as_resolved": "7%"}, "dielectric constant κ": {"bar": "missed, with an error in a change of 37% (45% among films), against a bar of 15% and 90% for predicting no change", "least_change_taken_as_resolved": "57%"}, "Tauc gap": {"bar": "missed, with an error in a change of 23%, against a bar of 9% and 39% for predicting no change", "least_change_taken_as_resolved": "26%"}, "mean bond length": {"bar": "missed, with an error in a change of 2.7% among films, against a bar of 2% and 22% for predicting no change", "least_change_taken_as_resolved": "4%"}, "mean coordination number": {"bar": "missed, with an error in a change of 13% (15% among films), against a bar of 10% and 69% for predicting no change", "least_change_taken_as_resolved": "17%"}}}, "atoms_in_the_cell": {"Al": 2, "Hf": 29, "O": 67, "Zr": 3}, "density_g_per_cm3": 9.016, "youngs_modulus_gpa": 140.054, "mean_coordination": 6.529, "mean_bond_length_angstrom": 2.091, "formation_energy_ev_per_atom": -3.707, "static_dielectric_constant": 20.418, "refractive_index": 2.101, "tauc_gap_ev": 5.393, "bulk_modulus_gpa": 147.451, "shear_modulus_gpa": 52.193, "electronic_dielectric_constant": 4.289, "hse06_gap_between_levels_at_gamma_ev": 5.362, "failures": [], "structure_from_the_learned_potential": {"cubic_cell_side_angstrom": 10.702, "positions_angstrom": {"Al": [[5.765, 9.631, 6.346], [1.361, 1.423, 0.195]], "Hf": [[8.718, 10.104, 0.544], [1.048, 5.492, 8.861], [0.867, 5.152, 1.43], [2.477, 0.23, 6.122], [7.138, 1.499, 7.762], [9.12, 2.844, 9.874], [8.679, 8.397, 6.235], [6.174, 8.181, 1.586], [7.155, 5.084, 1.62], [0.372, 5.478, 4.806], [2.195, 2.394, 3.46], [0.338, 2.657, 7.056], [3.88, 6.02, 0.47], [7.403, 3.483, 4.516], [4.87, 0.416, 3.753], [5.716, 4.27, 9.236], [4.192, 1.145, 9.077], [5.579, 2.422, 1.38], [0.818, 8.381, 0.255], [5.24, 6.592, 6.293], [9.341, 7.787, 3.137], [8.487, 5.064, 7.299], [9.888, 10.633, 8.245], [4.201, 5.033, 3.611], [8.057, 0.309, 3.707], [3.294, 10.04, 1.191], [1.458, 7.923, 6.733], [6.896, 7.326, 9.189], [9.698, 2.785, 2.382]], "O": [[4.172, 9.729, 5.312], [6.498, 10.511, 4.898], [5.342, 6.318, 1.985], [2.92, 1.569, 7.592], [5.548, 8.28, 7.916], [4.408, 6.899, 4.41], [4.127, 10.01, 9.949], [7.755, 6.978, 2.26], [9.535, 6.923, 5.043], [9.982, 4.05, 5.97], [9.088, 0.901, 1.877], [6.66, 8.077, 5.799], [2.85, 0.366, 3.117], [1.962, 8.646, 2.231], [6.966, 2.322, 6.061], [5.254, 7.621, 10.534], [1.586, 9.36, 5.192], [2.142, 4.887, 10.52], [7.455, 9.667, 2.246], [10.09, 9.426, 9.854], [2.757, 5.622, 2.212], [0.505, 6.122, 6.927], [4.874, 3.067, 7.902], [10.026, 8.856, 1.604], [7.663, 3.121, 0.895], [5.179, 4.295, 0.534], [9.227, 1.913, 7.71], [0.548, 3.923, 3.253], [0.96, 1.983, 1.839], [8.578, 4.41, 2.987], [5.53, 0.261, 7.579], [1.501, 10.36, 0.309], [5.787, 2.059, 9.975], [4.62, 9.043, 2.621], [7.542, 5.123, 5.586], [6.422, 5.671, 7.824], [6.047, 4.184, 3.121], [7.235, 5.687, 10.334], [3.444, 7.119, 6.99], [9.091, 9.402, 4.438], [2.672, 9.524, 7.643], [1.852, 3.961, 7.607], [1.765, 6.912, 4.858], [10.049, 4.335, 8.672], [4.247, 5.747, 9.196], [1.571, 7.5, 8.856], [3.051, 1.724, 10.613], [8.104, 10.217, 7.256], [4.86, 4.659, 5.628], [4.949, 0.552, 1.592], [8.512, 7.04, 7.864], [0.139, 6.46, 0.058], [0.618, 0.601, 7.094], [10.386, 8.9, 7.166], [3.89, 2.997, 2.58], [6.482, 1.701, 3.203], [7.454, 8.687, 10.585], [8.342, 0.828, 9.769], [1.437, 2.069, 5.378], [7.59, 3.529, 8.577], [10.152, 3.844, 0.662], [8.964, 2.069, 4.189], [0.167, 1.749, 9.644], [0.042, 6.399, 2.856], [2.588, 4.222, 4.642], [2.893, 7.901, 0.18], [3.902, 1.697, 5.075]], "Zr": [[3.679, 8.223, 8.9], [2.904, 8.371, 3.937], [3.47, 3.292, 6.406]]}}, "structure_relaxed_by_dft": {"cubic_cell_side_angstrom": 10.659, "positions_angstrom": {"Al": [[5.752, 9.583, 6.328], [1.352, 1.416, 0.178]], "Hf": [[8.678, 10.06, 0.542], [1.042, 5.479, 8.826], [0.87, 5.117, 1.423], [2.463, 0.235, 6.105], [7.086, 1.499, 7.758], [9.069, 2.833, 9.836], [8.646, 8.354, 6.208], [6.145, 8.152, 1.577], [7.132, 5.072, 1.614], [0.404, 5.429, 4.788], [2.177, 2.379, 3.452], [0.333, 2.636, 7.067], [3.859, 5.997, 0.467], [7.382, 3.476, 4.501], [4.86, 0.422, 3.749], [5.686, 4.258, 9.19], [4.173, 1.137, 9.032], [5.555, 2.419, 1.378], [0.811, 8.348, 0.258], [5.235, 6.565, 6.25], [9.319, 7.737, 3.139], [8.465, 5.04, 7.26], [9.83, 10.579, 8.2], [4.191, 5.021, 3.592], [8.038, 0.304, 3.7], [3.28, 10.025, 1.174], [1.456, 7.897, 6.702], [6.876, 7.297, 9.148], [9.662, 2.758, 2.375]], "O": [[4.158, 9.691, 5.291], [6.481, 10.474, 4.893], [5.315, 6.292, 1.988], [2.863, 1.585, 7.588], [5.538, 8.254, 7.863], [4.391, 6.879, 4.389], [4.128, 9.963, 9.911], [7.727, 6.954, 2.253], [9.504, 6.876, 5.038], [9.928, 4.026, 5.941], [9.065, 0.885, 1.871], [6.639, 8.034, 5.742], [2.834, 0.374, 3.107], [1.921, 8.633, 2.214], [6.953, 2.322, 6.046], [5.233, 7.576, 10.482], [1.567, 9.34, 5.168], [2.146, 4.858, 10.475], [7.405, 9.644, 2.239], [10.037, 9.381, 9.81], [2.744, 5.617, 2.208], [0.504, 6.09, 6.904], [4.866, 3.028, 7.861], [9.969, 8.808, 1.596], [7.638, 3.098, 0.893], [5.16, 4.283, 0.53], [9.173, 1.895, 7.669], [0.557, 3.893, 3.228], [0.951, 1.961, 1.821], [8.557, 4.397, 2.975], [5.478, 0.263, 7.544], [1.487, 10.316, 0.269], [5.771, 2.046, 9.927], [4.585, 9.003, 2.6], [7.491, 5.134, 5.561], [6.394, 5.651, 7.797], [6.028, 4.159, 3.097], [7.213, 5.655, 10.288], [3.432, 7.087, 6.953], [9.063, 9.358, 4.419], [2.662, 9.501, 7.618], [1.855, 3.963, 7.591], [1.753, 6.903, 4.835], [10.015, 4.296, 8.624], [4.219, 5.734, 9.138], [1.571, 7.479, 8.824], [3.064, 1.679, 10.623], [8.033, 10.152, 7.232], [4.855, 4.627, 5.586], [4.945, 0.548, 1.603], [8.484, 7.009, 7.835], [0.137, 6.418, 0.045], [0.595, 0.593, 7.039], [10.341, 8.859, 7.144], [3.868, 2.996, 2.582], [6.467, 1.704, 3.206], [7.416, 8.65, 10.544], [8.304, 0.825, 9.721], [1.44, 2.091, 5.372], [7.557, 3.522, 8.545], [10.117, 3.817, 0.649], [8.945, 2.059, 4.18], [0.181, 1.75, 9.566], [0.052, 6.352, 2.848], [2.553, 4.245, 4.634], [2.88, 7.855, 0.193], [3.884, 1.699, 5.064]], "Zr": [[3.668, 8.177, 8.867], [2.889, 8.349, 3.91], [3.439, 3.292, 6.38]]}}, "run_times": ["melt and quench on the learned potential PET-MAD-S 1.6 (with VASP's single points, to correct its pressure), 6 runs (100 to 103 atoms): 3,586 to 6,032 s each on 4 vCPUs (AMD EPYC, Intel Xeon).", "r²SCAN+rVV10 relaxation in VASP, 6 runs (100 to 103 atoms): 285 to 550 s each on 16 vCPUs (AMD EPYC, Intel Xeon).", "r²SCAN response to a field in VASP, 4 runs (100 to 101 atoms): 1,175 to 1,903 s each on 16 vCPUs (AMD EPYC, Intel Xeon).", "r²SCAN+rVV10 force constants in VASP, 4 runs (100 to 101 atoms): 643 to 826 s each on 16 vCPUs (AMD EPYC, Intel Xeon).", "r²SCAN+rVV10 elastic constants in VASP, 6 runs (100 to 103 atoms): 806 to 1,464 s each on 16 vCPUs (AMD EPYC, Intel Xeon).", "HSE06 levels in VASP, 4 runs (100 to 101 atoms): 207 to 321 s each on 16 vCPUs (AMD EPYC).", "r²SCAN optical spectrum in VASP, 4 runs (100 to 101 atoms): 555 to 875 s each on 16 vCPUs (AMD EPYC)."]}